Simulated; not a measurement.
{"formula": "TiGe2", "space_group": "Fddd", "property": "dilute substitutional solute", "of": {"solute": "Ta"}, "method": {"name": "r²SCAN supercell, relaxed in a fixed cell and corrected for its strain", "program": "dft", "known_error": "In pure non-magnetic metals, plain r²SCAN missed 22 measured heats of solution by 0.13 eV on average and up to 0.5, 32 changes of volume by 0.6 Å³ and up to 3.8, with transition metals' the worst, and 18 bindings with a vacancy by 0.07 eV and up to 0.2, and all three heats at saturation were 0.3 to 0.7 eV too high; no compound was checked."}, "notes": ["One atom of Ta took the place of one of Ti or Ge in a supercell of 48 atoms that repeats every 10.0 Å, and the atoms were relaxed in the fixed cell. Each of two unlike sites was calculated.", "No site between the atoms was calculated. Each relaxation kept its starting symmetry, so a lower form with less would have been missed. Zero-point motion and the entropy of vibrations are left out.", "The remaining notes are on the crystal's structure and ground state.", "A real form can lie above another if it is made at high pressure or temperature. DFT can also misrank two forms, as r²SCAN puts rutile above anatase, and hcp Co above bcc."], "caution": "The crystal's structure or ground state is in some doubt; see the notes after the results.", "values": {"replaces": "Ti", "heat_of_solution_from_its_element_eV": -0.8, "chemical_potential_of_the_replaced_atom_for_that_heat_from_its_element_eV": -1.33, "heat_of_solution_at_saturation_eV": 0.12, "change_of_volume_Å3_per_solute_atom": 0.4}, "structure": {"origin_choice": 2, "cell": {"a": 5.031, "b": 8.618, "c": 8.755}, "sites": [["Ti", "8a", 0.125, 0.125, 0.125], ["Ge", "16f", 0.125, 0.4572, 0.125]], "relaxed_in": "r²SCAN", "starting_structure": "a calculated one from the Materials Project"}, "ground_state": {"method": "r²SCAN", "program": "dft", "energy_above_hull_meV_per_atom": 48, "magnetic_order": "none"}, "notes_on_the_results": {"notes": ["Its heat of solution on Ti is −0.80 eV, counted from bcc Ta (space group Im-3m), so dissolving it gives off heat. That is for the growth of the host that favours the solute most, with a chemical potential, counted from the element at 0 K, of −1.33 eV for Ti, in equilibrium with elemental Ge. It would be 1.08 eV on Ge, in the growth that favours each. At saturation the heat on Ti is 0.12 eV, with chemical potentials, counted from the elements at 0 K, of −0.93 eV for Ta and −1.33 eV for Ti, in equilibrium with elemental Ge and solid Ti₄TaGe₄ (structure by analogy). That heat depends on how stable solid Ti₄TaGe₄ really is, for which only a predicted structure was used. The higher that is, the less dissolves. The host lies 48 meV per atom above its competing phases, which set the chemical potentials. Its own atoms' are on average that much higher, and one element's may be several times that, which would shift the heats.", "Relaxing moves the nearest atoms: 10 Ge by 0.02 Å outwards on average. By the cell's stress and the host's bulk modulus, each atom of Ta would swell the crystal by 0.4 Å³, or 3% of a mean atom's volume. The Ta has next to no moment.", "The remaining notes are on the crystal's structure and ground state.", "Another structure of this formula, one built by analogy with a form of HfGe₂, in space group Cmcm, lies 10 meV per atom below the crystal."]}, "run_times": {"this_property": ["Choice of a supercell: 3 s on 16 vCPUs (AMD EPYC).", "r²SCAN single point, 3 runs (6 atoms, 12×12×12 k-mesh): 22 to 30 s each on 4 vCPUs (AMD EPYC), summing to 79 s.", "r²SCAN single point, 4 runs (48 atoms): from 66 s (3×3×3 k-mesh, spin-polarised) to 3.5 min (6×6×6 k-mesh) on 16 vCPUs (AMD EPYC), summing to 8.1 min.", "r²SCAN relaxation in a fixed cell, 4 runs (48 atoms, 3×3×3 k-mesh): from 28 s (3 steps) to 84 s (4 steps) on 16 vCPUs, summing to 3.9 min.", "Together these used 3.3 vCPU-hours.", "Its runs, timed or not, include those on the perfect crystal, but not any shared ones behind its elements' energies and its competing phases."]}}